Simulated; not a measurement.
{"formula": "NiGaAl4", "space_group": "I4_1/amd", "property": "electric field gradients and quadrupole couplings", "method": {"name": "r²SCAN", "program": "our DFT code", "known_error": "In our tests on 74 crystals, 83 quadrupole couplings of various elements lay typically 10% from the measured ones, and within 25% four times in five, though small ones can be far off."}, "notes": ["The gradients are for atoms at rest. Vzz is the tensor's principal value of largest size. A coupling is the size of eQVzz/h, for the isotope's tabulated quadrupole moment Q (Stone, IAEA, INDC(NDS)-0833, 2021).", "The gradient at Ni is less sure than the known error says. In our repeats of gradients over 0.3 × 10²¹ V/m² that passed our other checks, our DFT code's and VASP's sizes differed by over a quarter at 17 of 48 sites of Ni and 12 of 44 of Ir, against 4% of all others."], "caution": "Some of these results are doubtful; see the notes after them.", "structure": {"origin_choice": 2, "cell": {"a": 5.855, "c": 11.456}, "sites": [["Ni", "4a", 0, 0.75, 0.125], ["Ga", "4b", 0, 0.25, 0.375], ["Al", "16f", 0.2263, 0, 0]], "relaxed_in": "r²SCAN", "starting_structure": "a guess, made by putting other elements into another crystal's structure, and relaxing or resizing it with learned potentials"}, "values": {"sites": {"Ni": {"Vzz_1e21_V_per_m2": 0.03}, "Ga": {"Vzz_1e21_V_per_m2": 0.72, "asymmetry": 0.0, "isotope": "69Ga", "quadrupole_coupling_size_MHz": 2.97, "highest_NQR_line_MHz": 1.49}, "Al": {"Vzz_1e21_V_per_m2": -2.05, "asymmetry": 0.82, "Vzz_axis": "at 33° to its shortest bond (to Ni)", "isotope": "27Al", "quadrupole_coupling_size_MHz": 7.26, "highest_NQR_line_MHz": 1.98}}}, "ground_state": {"method": "r²SCAN", "program": "our DFT code", "energy_above_hull_meV_per_atom": 0, "magnetic_order": "none"}, "notes_on_the_results": {"notes": ["By Löwdin's projections, Al's p orbital along the axis of Vzz holds 0.79 electrons, and the two across it 0.63 each on average. These counts move charge from anions to cations, so they compare only between sites with like neighbours, and to about 0.03 electron. In our tests an imbalance of under 0.2 electron followed the gradient poorly.", "At Ni and Ga, a coarser mesh of k-points may change the gradient by up to a quarter, or by 0.04 × 10²¹ V/m² where it is small.", "At Ni the asymmetry comes out as 0.00, and 61Ni's coupling and highest NQR line as 0.121 and 0.06 MHz. Only Vzz is given as a value, and it shows only that the gradient is near zero, since in a metal so small a one may be mostly the k-mesh's noise.", "Where the asymmetry is near 1, Vzz's sign and axis say little."]}, "run_times": {"this_property": ["Our DFT code, r²SCAN single point with electric field gradients (12 atoms, 972 k-points): 9 s on 16 vCPUs (AMD EPYC).", "Our DFT code, r²SCAN single point with electric field gradients (12 atoms, 432 k-points): 12 s on 4 vCPUs (AMD EPYC).", "Our DFT code, r²SCAN single point (12 atoms, 432 k-points): 17 s on 4 vCPUs (AMD EPYC).", "Together these used 4.3 vCPU-minutes."]}}